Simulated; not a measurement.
{"formula": "Rh4PtIn5", "space_group": "P4/mmm", "property": "relaxed structure and formation energy", "method": {"name": "r²SCAN", "program": "dft", "known_error": "On alloys and other crystals with few anions or none in our tests, it missed measured formation enthalpies by 0.05 eV per atom and volumes by 1.5% on average. Its competing phases and elements may have used any of our builds. Put on one zero, their energies agreed within 0.13 meV per atom in nine of ten, but about one magnetic run in fifty ended in another state."}, "notes": ["A learned potential took the relaxation's first steps, and DFT finished it. No distortion of lower symmetry was looked for, except any that an order of spins or orbitals brings, so the crystal may be unstable against one.", "The values with spin–orbit coupling rest on a further run, with no atom moved. All the others leave it out.", "The hull is built from a list of measured and predicted phases of these elements, in the same method. Most of those were relaxed by a learned potential and then loosely by DFT, which in a few left the potential's cell as it was.", "In our tests the cohesive energies of 22 transition metals missed by 0.4 eV per atom on average, and a compound carries its elements' errors in proportion.", "The states at the Fermi level are averaged over about 0.1 eV.", "A label such as Rh1 counts that element's sites, in the structure's order.", "The formation energy is relative to fcc Rh, fcc Pt and tetragonal In.", "Our list of phases has no other structure of this formula, so none was compared."], "values": {"formation_energy_eV_per_atom": -0.505, "energy_above_hull_meV_per_atom": 32, "cohesive_energy_eV_per_atom": 4.45, "band_gap_eV": 0.0, "states_at_fermi_level_per_eV_per_atom": 0.36, "unenhanced_sommerfeld_coefficient_mJ_per_K2_per_mol_of_atoms": 0.85, "density_g_per_cm3": 11.74, "volume_Å3_per_atom": 16.7, "magnetic_order": "none", "formation_energy_with_spin_orbit_eV_per_atom": -0.496, "band_gap_with_spin_orbit_eV": 0.0, "states_at_fermi_level_with_spin_orbit_per_eV_per_atom": 0.37, "dimensions_of_bonding": 3, "is_polar": false, "nearest_neighbours_Å": {"Rh–In": 2.77, "Pt–In": 2.85}, "neighbours": {"Rh1": "8 In (4 at 2.77 and 4 at 2.79 Å) and 4 Rh at 3.15 Å", "Rh2": "8 In (4 at 2.77 and 4 at 2.78 Å) and 4 Rh at 3.15 Å", "Pt": "8 In at 2.85 Å and 4 Pt at 3.15 Å", "In1": "8 Rh at 2.77 Å and 4 In at 3.15 Å", "In2": "4 Rh at 2.79 Å, 4 Pt at 2.85 Å and 4 In at 3.15 Å", "In3": "8 Rh (4 at 2.77 and 4 at 2.78 Å) and 4 In at 3.15 Å"}, "shortest_distances_of_other_pairs_Å": {"Rh–Pt": 3.46}, "lowest_mixture_of_other_formulas": [{"formula": "RhIn", "space_group": "Pm-3m", "share_of_atoms": 0.8, "formation_energy_eV_per_atom": -0.515, "structure_is_from": "the Materials Project"}, {"formula": "PtIn", "space_group": "P6_3/mmc", "share_of_atoms": 0.2, "formation_energy_eV_per_atom": -0.626, "structure_is_from": "OQMD"}], "energy_above_that_mixture_meV_per_atom": 32}, "structure": {"cell": {"a": 3.147, "c": 16.86}, "sites": [["Rh", "2g", 0, 0, 0.2049], ["Rh", "2g", 0, 0, 0.402], ["Pt", "1a", 0, 0, 0], ["In", "1d", 0.5, 0.5, 0.5], ["In", "2h", 0.5, 0.5, 0.1053], ["In", "2h", 0.5, 0.5, 0.3032]], "relaxed_in": "r²SCAN", "before_relaxation": {"source": "a calculated one from the Alexandria database", "space_group": "P4/mmm", "cell": {"a": 3.166, "c": 17.145}, "sites": [["Rh", "2g", 0, 0, 0.2044], ["Rh", "2g", 0, 0, 0.4017], ["Pt", "1a", 0, 0, 0], ["In", "1d", 0.5, 0.5, 0.5], ["In", "2h", 0.5, 0.5, 0.1051], ["In", "2h", 0.5, 0.5, 0.303]]}}, "notes_on_the_results": {"notes": ["No lower state came from starting with parallel or opposed spins. The first, coarse run had moments, which died in the relaxation."]}, "run_times": {"relaxation_and_ground_state": ["The learned potential PET-MAD, first guess at the structure, which DFT may not use (10 atoms): 10 s on 4 vCPUs (AMD EPYC).", "r²SCAN single point, 7 runs (10 atoms): from 9 s (256 k-points, light settings) to 24 s (256 k-points, spin-polarised, light settings) on 4 vCPUs (AMD EPYC), summing to 1.8 min.", "r²SCAN single point, 4 runs (20 atoms, 128 k-points, spin-polarised, light settings): 14 to 19 s each on 16 vCPUs (AMD EPYC), summing to 63 s.", "r²SCAN relaxation, 2 runs (10 atoms, 256 k-points, spin-polarised, 7 steps): 15 s each on 16 vCPUs (AMD EPYC).", "r²SCAN single point with band energies (10 atoms, 324 k-points, bands at 162 k-points): 9 s on 16 vCPUs (AMD EPYC).", "r²SCAN single point with density of states (10 atoms, 162 k-points, 1,296-point k-mesh for the density of states): 21 s on 4 vCPUs (AMD EPYC).", "r²SCAN+SOC single point with density of states (10 atoms, 162 k-points, 1,296-point k-mesh for the density of states): 31 s on 16 vCPUs (AMD EPYC).", "Together these used 45 vCPU-minutes."]}}